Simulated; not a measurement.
{"series": "The residual resistivity of Ru (hcp) with W on sites of Ru", "what_changes": "their number", "about": "These values are gathered from the members' own records, and the series may have further members that aren't given here. A pair of members is compared in the methods that have both. The methods disagree on it if two put it in opposite orders, each by more than any stated margin, and it's otherwise too close to tell if one is within that margin. Signs are counted likewise. A percentage is null where the mean size is within the margin. Agreement between methods doesn't show that they're right.", "quantities": [{"quantity": "the residual resistivity, in µΩ·cm", "methods_and_checks": ["The Kubo–Greenwood formula on plane-wave DFT in VASP, with our own extrapolation from an added scattering rate η to none, in three random supercells of about 200 sites, with their atoms at rest after relaxations by a learned potential and then PBEsol. The cells' scatter leaves a value unsure by several per cent or more, in all the methods alike, so close members' order is unsure. We didn't calculate whether a crystal would hold so much disorder. We compared about 680 of our results with about 3 defects for each 100 sites, in PBEsol, with the dilute limit by another method and program, which they needn't match exactly. In hosts with ample carriers, about 530 defects with no spin gave a median of 0.99 times that limit, with four fifths between 0.78 and 1.22 times, and all between 0.3 and 2.5. Another 70 weak scatterers, whose limit is under 5 µΩ·cm, gave 0.8 to 2.3 times, and 34 that were run with spin 0.2 to 1.9. In semimetals and other hosts with few carriers, 46 gave 0.1 to 3.3 times. That leaves out the cases that we call unresolved and ten whose guests lay in another place, and no larger amount was compared. The functionals share these errors, so their spread is no bound on them. This method narrowly passed its lab check on crystals. r²SCAN (or PBEsol, for three with moments) was off by a factor of 1.32 on average, where our limit for passing is 1.35, against the measured residual resistivities of 21 crystals with 2 to 26% of vacancies or solutes. It gave 0.6 to 1.3 times the measured value, but 3.5 times for one nitride whose perfect crystal is unstable. It put in the right order all ten pairs that differ only in amount, and whose measured values differ by over 20%. None had interstitials or exchanged atoms, and none was of NiAl, TiN, Ru, Mo, Rh or Ir."], "members": [{"member": "3.1 for each 100 of all its sites", "r²SCAN": 4.7, "PBEsol": 4.5, "LDA": 4.4}, {"member": "6.2 for each 100 of all its sites", "r²SCAN": 9.8, "PBEsol": 9.4, "LDA": 9.3}, {"member": "12.0 for each 100 of all its sites", "r²SCAN": 19.0, "PBEsol": 18.5, "LDA": 18.3}], "agreement": {"margin": 2.0, "all methods": {"on_each_member's_sign": {"agree": 3, "disagree": 0}, "on_each_pair's_order": {"agree": 3, "disagree": 0}}, "PBEsol against r²SCAN": {"on_each_member's_sign": {"agree": 3, "disagree": 0}, "on_each_pair's_order": {"agree": 3, "disagree": 0}, "mean_difference": -0.367, "mean_absolute_difference_as_percent_of_the_mean_size": 3.3, "mean_absolute_difference_in_changes_between_members_as_percent_of_their_mean_size": 2.1}, "LDA against r²SCAN": {"on_each_member's_sign": {"agree": 3, "disagree": 0}, "on_each_pair's_order": {"agree": 3, "disagree": 0}, "mean_difference": -0.5, "mean_absolute_difference_as_percent_of_the_mean_size": 4.5, "mean_absolute_difference_in_changes_between_members_as_percent_of_their_mean_size": 2.8}}}]}